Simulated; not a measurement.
{"formula": "GaAlAs2", "space_group": "P-4m2", "property": "core-level shift in X-ray photoemission", "of": {"line": "As 3d", "reference": "arsenic, in space group 166"}, "method": {"name": "r²SCAN without spin–orbit coupling, with a core electron taken out of one atom in a supercell of 32 atoms, and the valence electrons relaxed (ΔSCF). Our own script subtracts the reference crystal's result", "program": "VASP 6.6.1, with our DFT code and pydefect 0.10.1 for a charged supercell's images", "known_error": "In our tests on 31 lines of mostly covalent crystals with a gap and no oxygen or halogen, it missed the measured shifts by 0.3 eV on average, usually too high, and by about 0.9 in diamond, AlN and ZnS, while in ionic oxides most shifts were about 1 eV too high."}, "notes": ["The hole leaves the supercell charged. The screening part includes a correction of +0.24 eV for its periodic images, with the electrons' permittivity of 9.7 that our DFT code gives in r²SCAN.", "Counted from the valence band's top, as the known error's measurements of such crystals are too, a shift tells as much of that top as of the atom's charge. Counted from the Fermi level, as most spectra are, the line would lie higher by up to that top's real distance from the conduction band. The top is r²SCAN's, whose error differs between kinds of state, so a small shift between two crystals with unlike tops may be the functional's.", "A positive shift is a higher binding energy than the reference's. The initial-state part is from the level's depth in the ground state, and the screening part is positive where the hole is screened less well than in the reference. Satellites, vibrations and surfaces are left out.", "The level's depth is from the crystal's own cell, and the screening part from two runs of the supercell with the same settings, with the hole and without. There the hole's atom is a species of its own, and the others may have softer PAW files.", "The reference was calculated at its measured structure.", "The remaining notes are on the crystal's structure and ground state.", "The gap in r²SCAN is typically 20 to 30% too narrow, by our tests."], "caution": "Some of these results are doubtful; see the notes after them.", "values": {"binding_energy_from_the_valence_band_top_eV": 40.15, "binding_energy_shift_eV": -1.55, "initial_state_part_eV": -1.97, "screening_part_eV": 0.42, "counted_from": "the valence band's top", "reference_counted_from": "the Fermi level"}, "structure": {"cell": {"a": 4.013, "c": 5.668}, "sites": [["Ga", "1a", 0, 0, 0], ["Al", "1c", 0.5, 0.5, 0.5], ["As", "2g", 0, 0.5, 0.2507]], "relaxed_in": "r²SCAN", "starting_structure": "a calculated one from the Open Quantum Materials Database"}, "ground_state": {"method": "r²SCAN", "program": "our DFT code", "energy_above_hull_meV_per_atom": 4, "magnetic_order": "none"}, "notes_on_the_results": {"notes": ["In the supercell of the reference, arsenic, the hole raises the Fermi level by 0.2 eV, so these energies may all be too low by up to that much."]}, "run_times": {"this_property": ["Our DFT code, r²SCAN DFPT permittivity and Born charges with their ground state (4 atoms, 245 k-points, 968-point k-mesh for the density and further k-points of its own for the field's response): 42 s on 4 vCPUs (AMD EPYC).", "pydefect, image-charge correction: 2 s on 4 vCPUs (Intel Xeon).", "Its runs, timed or not, include those on its reference."]}}